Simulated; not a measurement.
{"formula": "La3Ru8B6", "space_group": "Fmmm", "property": "Mössbauer parameters", "of": {"nucleus": "99Ru"}, "method": {"name": "r²SCAN", "program": "dft", "known_error": "In our tests its isomer shifts missed 11 measured ones by 0.06 mm/s on average, of a range of 1.9."}, "notes": ["The parameters are for atoms at rest. Velocities are for the γ ray of 89.4 keV. The coupling is eQVzz, for the excited level's tabulated quadrupole moment Q of +231 mb (Stone, IAEA, INDC(NDS)-0833, 2021). A site's number counts its element's sites in the structure's order.", "The isomer shift is against Ru metal, from the density at the nucleus by a straight line that is fitted to the measured shifts of 11 sites. Four of those are complex ions, which we calculated in salts of our own choice. We haven't compared this nucleus's calculated couplings with measured ones."], "values": {"sites": {"Ru1": {"isomer_shift_mm_per_s": -0.02, "quadrupole_coupling_mm_per_s": 1.21, "Vzz_1e21_V_per_m2": 15.6, "asymmetry": 0.5, "Vzz_axis": "along b"}, "Ru2": {"isomer_shift_mm_per_s": -0.17, "quadrupole_coupling_mm_per_s": 0.72, "Vzz_1e21_V_per_m2": 9.32, "asymmetry": 0.42, "Vzz_axis": "along a"}, "Ru3": {"isomer_shift_mm_per_s": -0.2, "quadrupole_coupling_mm_per_s": 0.68, "Vzz_1e21_V_per_m2": 8.76, "asymmetry": 0.32, "Vzz_axis": "at 89° to its shortest bond (to B)"}}, "mean_isomer_shift_mm_per_s": -0.15}, "structure": {"cell": {"a": 5.56, "b": 9.779, "c": 17.546}, "sites": [["La", "4a", 0, 0, 0], ["La", "8i", 0, 0, 0.181], ["Ru", "8f", 0.25, 0.25, 0.25], ["Ru", "8i", 0, 0, 0.4135], ["Ru", "16j", 0.25, 0.25, 0.0859], ["B", "8h", 0, 0.3302, 0], ["B", "16m", 0, 0.1647, 0.329]], "relaxed_in": "r²SCAN", "starting_structure": "a calculated one from the Materials Project"}, "ground_state": {"method": "r²SCAN", "program": "dft", "energy_above_hull_meV_per_atom": 42, "magnetic_order": "none"}, "notes_on_the_results": {"notes": ["By Löwdin's projections, Ru1's d orbitals hold 7.28 electrons, and dxy + dx²−y² − (dxz + dyz)/2 − dz² is −0.34, with z along the axis of Vzz; Ru2's d orbitals hold 7.26 electrons, and dxy + dx²−y² − (dxz + dyz)/2 − dz² is −0.31, with z along the axis of Vzz; Ru3's d orbitals hold 7.24 electrons, and dxy + dx²−y² − (dxz + dyz)/2 − dz² is −0.35, with z along the axis of Vzz. These counts move charge from anions to cations, so they compare only between sites with like neighbours, and to about 0.03 electron. A positive imbalance makes Vzz more positive, but uneven p orbitals, which aren't counted, often outweigh it."]}, "run_times": {"this_property": ["r²SCAN single point with electric field gradients, 2 runs (17 atoms): 11 s (375 k-points) and 21 s (768 k-points) on 16 vCPUs (AMD EPYC).", "r²SCAN single point (17 atoms, 375 k-points): 18 s on 16 vCPUs (AMD EPYC).", "Together these used 13 vCPU-minutes."]}}